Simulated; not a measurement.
{"formula": "CeO2", "space_group": "Fm-3m", "property": "an insulator's quasiparticle gap, as photoemission measures it", "method": {"name": "G₀W₀, starting from the crystal as relaxed in r²SCAN", "program": "dft", "settings": {"start": "HSE06"}, "as_run": ["G₀W₀ from HSE06, by the DFT code, on the structure that r²SCAN relaxed in the DFT code, with the screening's full dependence on frequency and without spin–orbit coupling or phonons."], "by_quantity": ["band gap, least direct gap: G₀W₀ from HSE06"], "in_general": "One step of many-body perturbation theory corrects a starting functional's band edges for screened exchange and correlation. Excitons, phonons and spin–orbit coupling, which usually lower absorption edges, are left out. Started from r²SCAN it averaged 0.1 eV above 24 simple solids' measured gaps, and started from HSE06 0.3, scattering by 0.2. Those tests extrapolated the basis, where this calculation takes the DFT code's correction for it, and their errors needn't hold where compact d or f levels form a band edge. The DFT code calculates the quasiparticle levels. Our own scripts extrapolate them in k-points, apply the DFT code's correction for the incomplete basis, interpolate the corrections onto the crystal's denser bands, and for heavy atoms may estimate spin–orbit coupling from its effect in r²SCAN."}, "notes": ["G₀W₀ from HSE06, by the DFT code, on the structure that r²SCAN relaxed in the DFT code, with the screening's full dependence on frequency and without spin–orbit coupling or phonons."], "caution": "Some of these results are doubtful; see the notes after them.", "structure": {"cell": {"a": 5.438}, "sites": [["Ce", "4a", 0, 0, 0], ["O", "8c", 0.25, 0.25, 0.25]], "relaxed_in": "r²SCAN", "starting_structure": "a measured one from the Crystallography Open Database"}, "values": {"band_gap_by_G₀W₀_from_HSE06_in_eV": 3.78, "least_direct_gap_by_G₀W₀_from_HSE06_in_eV": 3.91, "excess_of_the_least_direct_gap_over_the_band_gap_by_G₀W₀_from_HSE06_in_eV": 0.13}, "notes_on_the_results": {"notes": ["Band gap by G₀W₀: 3.78 eV, indirect, from a point near k = (0.53, 0.53, 0) to L. The least direct gap is 3.91 eV, at a point near k = (0.55, 0.55, 0). Here k is in the reciprocal axes of the conventional cell.", "In HSE06, G₀W₀'s two edge states lie 3.52 eV apart. With bare exact exchange in place of HSE06's exchange and correlation they would lie 17.9 eV apart, so screening takes back 14.2 eV. The quasiparticles' weights Z are 0.76 at the top and 0.66 at the bottom.", "Convergence: 128 k-points, with the screening and the empty bands cut off at 100 eV, give an unconverged 4.46 eV between the final edge states. Extrapolating the mesh, from 64 and 128 points, changes that by −0.02 eV. The DFT code's own correction for the incomplete basis, taken from two further runs on that finer mesh, one without it and one with it and with the program's own choice of bands and screening cutoff, changes those states' separation by −0.66 eV. An edge lies between the mesh's points, where the correction is interpolated. The numerical error is about ±0.27 eV, mostly from the basis. That error's share from the basis isn't measured for this crystal, but is taken as 40% of the correction, and at least 0.25 eV.", "The compact f levels of Ce converge very slowly with the basis in GW, so where they form a band edge, the gap rests on the DFT code's correction for that basis, and may be off by a few tenths of an eV. An empty f level of Ce may form the conduction bottom. Spin–orbit coupling narrows r²SCAN's gap by 0.07 eV."], "on_the_method": {"caveats": ["The compact f levels of Ce converge very slowly with the basis in GW, so where they form a band edge, the gap rests on the DFT code's correction for that basis, and may be off by a few tenths of an eV. An empty f level of Ce may form the conduction bottom.", "An edge lies between the mesh's points, where the correction is interpolated. The numerical error is about ±0.27 eV, mostly from the basis. That error's share from the basis isn't measured for this crystal, but is taken as 40% of the correction, and at least 0.25 eV."], "uncertainty_of_the_calculation": {"band gap": "0.27 eV"}}}, "run_times": {"this_calculation": ["G₀W₀@HSE06 quasiparticle energies with their ground state, 2 runs (3 atoms, 103 bands, 100 eV screening cutoff): 61 s (4×4×4 k-mesh) and 2.1 min (128 k-points) on 4 vCPUs (Intel Xeon).", "G₀W₀@HSE06 quasiparticle energies without the basis correction, with their ground state (3 atoms, 128 k-points, 103 bands, 100 eV screening cutoff): 17 s on 4 vCPUs (Intel Xeon).", "G₀W₀@HSE06 quasiparticle energies with the basis correction, with their ground state (3 atoms, 128 k-points, 101 bands, 101 eV screening cutoff): 18 s on 4 vCPUs (Intel Xeon).", "r²SCAN single point with band energies, 2 runs (3 atoms, 6×6×6 k-mesh): 1 s (bands at 3 k-points) and 4 s (bands at 8 k-points) on 4 vCPUs (Intel Xeon).", "r²SCAN+SOC single point with band energies (3 atoms, 6×6×6 k-mesh, with a search for the band edges over many further k-points): 26 s on 4 vCPUs (Intel Xeon).", "Together these used 17 vCPU-minutes."]}}